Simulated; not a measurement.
{"formula": "AgC4NH3I", "space_group": "P-1", "property": "band gap under pressure", "method": {"name": "r²SCAN+rVV10, from cells of slightly less and more volume with the shape and atoms relaxed, at 0 K", "program": "dft", "known_error": "In our tests of r²SCAN on nine mostly stiff crystals without moments, the gap's dE/d ln V was on average 1.0 eV from the measured one and its dE/dP 7 meV per GPa, though a soft crystal's error per GPa can be many times that."}, "notes": ["Its molecules, chains or layers are only weakly bound to one another, so the modulus, and any slope per GPa, is rough.", "The slopes leave out spin–orbit coupling, which can change them.", "The remaining notes are on the crystal's structure and ground state.", "r²SCAN+rVV10 puts Cu's and Ag's filled d levels too high, so such a compound's gap is typically 0.6 to 1.1 eV too narrow, and can close.", "With spin–orbit coupling a gap in r²SCAN+rVV10 is usually too narrow, so it needn't be nearer the real one than the gap without."], "caution": "Some of these results are doubtful; see the notes after them.", "structure": {"cell": {"a": 4.575, "b": 7.51, "c": 9.353, "alpha": 65.8, "beta": 75.42, "gamma": 78.36}, "sites": [["Ag", "2i", 0.2134, 0.333, 0.0481], ["C", "2i", 0.0077, 0.9244, 0.5763], ["C", "2i", 0.2577, 0.7776, 0.5905], ["C", "2i", 0.4413, 0.9403, 0.3106], ["C", "2i", 0.4732, 0.7851, 0.4571], ["N", "2i", 0.2117, 0.0808, 0.2935], ["H", "2i", 0.2758, 0.6625, 0.7065], ["H", "2i", 0.3308, 0.3245, 0.5376], ["H", "2i", 0.3869, 0.0498, 0.7956], ["I", "2i", 0.185, 0.6751, 0.134]], "relaxed_in": "r²SCAN+rVV10", "starting_structure": "a calculated one from the Open Quantum Materials Database"}, "values": {"gap_slope_with_pressure_meV_per_GPa": -85.8, "gap_slope_with_log_volume_eV": 1.18, "least_direct_gap_slope_with_log_volume_eV": -0.31, "hydrostatic_bulk_modulus_GPa": 13.8}, "ground_state": {"method": "r²SCAN+rVV10", "program": "dft", "energy_above_hull_meV_per_atom": 202, "band_gap_eV": 1.77, "band_gap_with_spin_orbit_eV": 1.66, "magnetic_order": "none"}, "notes_on_the_results": {"notes": ["With 2% less and more volume (steps of 0.02 in ln V), and the shape and atoms relaxed, the pressure changes by +0.30 and −0.25 GPa, which is a bulk modulus of 13.8 GPa. Each 1% of volume changes a by 0.18%, b by 0.87% and c by −0.02%, and the angles too.", "The r²SCAN+rVV10 gap changes by −25 meV when squeezed and by +22 meV when stretched, so dE/d ln V is 1.18 eV and dE/dP is −85.8 meV per GPa.", "The least direct gap changes by +6 meV when squeezed and by −6 meV when stretched, so its dE/d ln V is −0.31 eV and its dE/dP is 22.6 meV per GPa.", "A slope of under 1 eV in the volume is within the method's error, so even its sign is unsure."]}, "run_times": {"this_property": ["r²SCAN+rVV10 relaxation in a fixed cell, 11 runs (20 atoms, 160 k-points): from 18 s (3 steps) to 50 s (1 step) on 16 vCPUs, summing to 5.8 min.", "r²SCAN+rVV10 single point with band energies, 3 runs (20 atoms, bands at 66 k-points): from 6 s to 8 s (both of those: 36 k-points) on 16 vCPUs (AMD EPYC), summing to 21 s.", "Together these used 98 vCPU-minutes."]}}